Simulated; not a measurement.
{"formula": "NiIr4", "space_group": "R-3m", "property": "magnetic ground state among collinear orders", "method": {"name": "r²SCAN", "program": "dft", "known_error": "On metals of V to Ni other than oxides and halides in our tests, it told rightly whether a magnet has a net moment or is an antiferromagnet in 82 of 96, made strong magnets' net moments 14% too large on average, and gave moments to 13 of 22 that have no magnetic order. Its competing phases and elements may have used one too. Put on one zero, their energies agreed within 0.13 meV per atom in nine of ten, but about one magnetic run in fifty ended in another state."}, "notes": ["The moments are spins alone, and a site's is that within a sphere whose radius is about 0.4 of its atom's shortest bond.", "A label such as Ir2 counts that element's sites, in the structure's order.", "The values with spin–orbit coupling rest on a further run, with no atom moved and the spins started along c. All the others leave it out.", "Moments that are too large can reverse the polarisation's sign, as they do in iron.", "Another structure of this formula, one from Alexandria in space group I4/m, lies 12 meV per atom below the crystal.", "In our tests r²SCAN made most magnetic metals' net moments too large, a few by over half. A weak moment can be several times too large, and even a large one may not be real."], "caution": "Some of these results are doubtful; see the notes after them.", "structure": {"cell": {"a": 2.699, "c": 32.373}, "sites": [["Ni", "3a", 0, 0, 0], ["Ir", "6c", 0, 0, 0.201], ["Ir", "6c", 0, 0, 0.3969]], "relaxed_in": "r²SCAN", "starting_structure": "a calculated one from the Alexandria database"}, "values": {"magnetic_order": "ferromagnetic", "kind_of_order_is_decided_in_this_method": false, "net_moment_μB_per_formula_unit": 0.85, "magnetisation_T": 0.15, "site_moments_μB": {"Ni": 0.69, "Ir2": 0.12}, "spin_polarisation_at_fermi_level_percent": -19, "with_spin_orbit": {"sizes_of_spin_moments_μB": {"Ni": 0.63}, "net_spin_moment_μB_per_formula_unit": 0.67}, "without_it_on_the_same_k_points": {"sizes_of_spin_moments_μB": {"Ni": 0.64}, "net_spin_moment_μB_per_formula_unit": 0.7}, "list_of_orders": [{"order": "parallel spins", "energy_meV_per_magnetic_atom": 0}, {"order": "spins opposed in none of the Ni–Ni pairs at 2.70 Å and all at 10.89 Å", "energy_meV_per_magnetic_atom": 5.0}, {"order": "spins opposed in 1/3 of the Ni–Ni pairs at 2.70 Å and 1/6 at 10.89 Å (0.5 μB on Ni)", "energy_meV_per_magnetic_atom": 8.8}, {"order": "spins opposed in 1/3 of the Ni–Ni pairs at 2.70 Å and 5/6 at 10.89 Å (0.5 μB on Ni)", "energy_meV_per_magnetic_atom": 10.3}]}, "ground_state": {"method": "r²SCAN", "program": "dft", "energy_above_hull_meV_per_atom": 28}, "notes_on_the_results": {"notes": ["By their coarse meshes of k-points, the list's energies can be several meV off.", "The polarisation is averaged over about 0.1 eV, and is negative since it favours the minority spin.", "The magnetic order is undecided, since the lowest states are too close to rank with confidence. One of them has opposed spins and no net moment, and the values are for another.", "This is the lowest state found from eight collinear starts. The list's distances and energies, per Ni, are from rougher runs with fewer k-points, on the structure relaxed from parallel spins. With the two compared states relaxed and with the full k-points, the best other state lies 3.6 meV per Ni higher. The list leaves out further states, from +12.3 up."]}}